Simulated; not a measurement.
{"formula": "BaSF6", "space_group": "C2", "property": "dielectric response", "method": {"name": "r²SCAN perturbation theory, at 0 K", "program": "dft", "known_error": "In our tests against measurements, in r²SCAN, electronic permittivities of main-group and closed-shell compounds were typically 4% too high (65 crystals)."}, "notes": ["The indices and the reflectance, at normal incidence, hold well below the gap and above the vibrations, and the polarisability is by Clausius and Mossotti's relation. A single permittivity is a mean over directions, and the single index and the reflectance follow from the mean electronic permittivity. The principal indices are listed lowest first, and the birefringence is their spread.", "Tensors have x along a and y in the plane of a and b, and a Born tensor is that of the atom at its site's listed position, with a row for each direction of the field. An element's sites are numbered in the structure's order.", "The listed frequencies are harmonic, at Γ and transverse, with each degenerate set given once. Stability away from Γ wasn't calculated.", "The remaining notes are on the crystal's structure and ground state.", "The gap of a halide in r²SCAN is typically 25 to 35% too narrow, by our tests."], "caution": "Some of these results are doubtful; see the notes after them.", "structure": {"cell": {"a": 6.283, "b": 7.353, "c": 5.308, "beta": 100.02}, "sites": [["Ba", "2a", 0, 0, 0], ["S", "2b", 0, 0.5464, 0.5], ["F", "4c", 0.0593, 0.395, 0.7152], ["F", "4c", 0.1763, 0.7127, 0.8575], ["F", "4c", 0.2327, 0.0294, 0.5523]], "relaxed_in": "r²SCAN", "starting_structure": "a calculated one from the Alexandria database"}, "values": {"static_permittivity": null, "electronic_permittivity": 2.43, "ionic_permittivity": null, "refractive_index": 1.56, "principal_refractive_indices": [1.511, 1.535, 1.623], "birefringence": 0.112, "reflectance_below_the_gap": 0.047, "electronic_polarisability_Å3_per_formula_unit": 9.28, "static_permittivity_tensor": null, "electronic_permittivity_tensor": [[2.5, 0, 0.14], [0, 2.28, 0], [0.14, 0, 2.49]], "born_charges_e": [{"site": "Ba", "mean": 2.74, "tensor": [[2.92, 0, 0.11], [0, 2.9, 0], [0.13, 0, 2.41]]}, {"site": "S", "mean": 3.95, "tensor": [[4.94, 0, 0.31], [0, 3.12, 0], [0.37, 0, 3.8]]}, {"site": "F1", "mean": -0.87, "tensor": [[-0.51, 0.16, -0.2], [0.04, -1.07, 0.46], [-0.18, 0.82, -1.03]]}, {"site": "F2", "mean": -1.39, "tensor": [[-1.21, 0.27, -0.3], [0.28, -1.46, -0.38], [-0.34, -0.45, -1.49]]}, {"site": "F3", "mean": -1.09, "tensor": [[-2.22, -0.32, 0.3], [-0.14, -0.48, 0.05], [0.27, 0.05, -0.58]]}], "infrared_active_frequencies_cm-1": [26, 50, 80, 92, 106, 109, 151, 187, 200, 217, 273, 281, 310, 362, 394, 404, 457, 490, 514, 701, 755], "permittivity_that_each_adds": null, "other_optical_frequencies_cm-1": [], "highest_polar_longitudinal_frequency_cm-1": 804}, "ground_state": {"method": "r²SCAN", "program": "dft", "energy_above_hull_meV_per_atom": 119, "magnetic_order": "none"}, "notes_on_the_results": {"notes": ["The static permittivity is too unsure to count as a result. A polar vibration, at 26 cm⁻¹, is too near zero to tell whether the crystal would distort, since for such a vibration a real frequency under 30 cm⁻¹ can't be told from an imaginary one. As calculated, the static permittivity would be 6.62 along b, and from 22.2 to 35.1 in the plane of a and c, with a mean of 21.3. The polar vibrations' mean frequency, weighted by what each adds and taken over inverse squares, is only roughly 43 cm⁻¹.", "The lowest optical vibration's kinetic energy is 98% F, and the highest one's 59% F and 41% S.", "In this method a strain lowers the structure's energy, so it is mechanically unstable, and these values are for it undistorted.", "The remaining notes are on the crystal's structure and ground state.", "The crystal's relaxation moved far from the starting structure."]}, "run_times": {"this_property": ["r²SCAN DFPT Γ-point phonons, permittivity and Born charges with their ground state (8 atoms, 81 k-points, further k-points of its own for the field's response): 27 s on 16 vCPUs (Intel Xeon)."]}}